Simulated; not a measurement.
{"material": "amorphous SiO₂/largely crystalline HfO₂ with an oxide layer of 50% In and 50% Li, at 3.6×10¹⁴ cations/cm²", "family": "thinner and thicker dipole layers between amorphous silica and largely crystalline hafnia", "design": {"dopant": "Li", "codopant": "In", "share": 50, "cations": 4}, "added_cations_1e14_per_cm2": {"In": 1.81, "Li": 1.81}, "method": "Learned potentials made this structure. NEP89 quenched the two films, and PET-MAD relaxed them, and then, with every mass set to 25 u, melted the middle of the stack at 5000 K, held it at 3200 K for 4.5 ps, cooled it to 1400 K in 9 ps and then to 100 K, and relaxed it. r²SCAN at 500 eV (PAW, Γ point, dipole correction) then relaxed it for up to 12 steps, towards 0.12 eV/Å. Atoms tagged 0 stayed where the potentials put them, and those tagged 2 moved as one body. The undoped stacks' and crystalline oxides' values were calculated beforehand in the DFT code, with the same PAW files. A threshold shift is the vacuum step of a blank, which is the same stack with a layer of HfO₂, less this stack's. The blank's layer has as many cations as this one. What HSE06 adds to the blank is taken from a blank with eight. No cell was tested for whether bonds still join the silica to the hafnia.", "check_against_measurements": "At this dose the method failed its check. With La, Al and Y, mean shifts from the blank were 0.165 V off, where predicting no shift gives 0.166, though the three came out in the measured order. From the stack with no layer, which wasn't the check's zero, they were 0.05 V off. The measured values were interpolated or scaled from other doses, and the other elements and quantities are unchecked at this one. No measured shift was compared for In. No measured shift was compared for Li.", "limits": "There is no silicon channel, gate metal or fixed charge, and the layer was put at the interface by hand. The potentials have no explicit long-range electrostatics. PET-MAD's energies favour large dipoles more than r²SCAN's do, so it probably exaggerates differences between layers. The slab's free faces can set its gap. The melt's height is fixed by an assumed volume for each oxide, which the added thickness mostly repeats.", "note": "This is one small glass. Its step scatters from glass to glass by 0.6 to 1.2 V, depending on the layer, so only the mean of many is a prediction. A state's shares are as the DFT code divides it among the atoms, and another division would give other shares.", "zero_of_the_shifts": "The blank only adds HfO₂ to HfO₂, which should shift nothing, yet its vacuum step lies 0.21 ± 0.05 V from that of the stack with no layer, for an unknown cause. So the zero of these shifts is unsure by about that much, and those from the blank were mostly more negative than the measured ones.", "threshold_shift_of_all_cells_V": {"mean": -0.477, "standard_error": 0.083, "cells": 128, "mean_from_the_stack_with_no_layer": -0.264}, "r2SCAN": {"vacuum_step_hafnia_less_silica_eV": -0.96, "slab_gap_eV": 4.215, "highest_filled_state_shares": {"O": 0.95, "Si": 0.0, "Hf": 0.05, "Li": 0.0, "In": 0.0}, "lowest_empty_state_shares": {"O": 0.55, "Si": 0.02, "Hf": 0.22, "Li": 0.02, "In": 0.18}, "threshold_shift_V": 0.037, "largest_force_left_eV_per_angstrom": 0.043, "dopants": {"In": {"effective_coordination_number": 4.82, "oxygen_bond_angstrom": 2.1, "share_of_its_oxygens_on_Si": 0.5, "share_of_its_oxygens_on_Hf": 0.8}, "Li": {"effective_coordination_number": 3.27, "oxygen_bond_angstrom": 1.952, "share_of_its_oxygens_on_Si": 0.5, "share_of_its_oxygens_on_Hf": 0.83}}, "Si_O_Si_bridges": 40, "oxygens_on_one_Si": 16, "O_O_bonds": 0}, "structure_from_the_learned_potentials": {"cell_angstrom": [10.5, 10.5, 28.0], "elements": "O O Si Si Si O O O Si O O Si O O Si O Si O Si Si O O O O O Si O Si O O O O Si O Si Si O O Si O O O O Si O O O O O O Si O O Si O O O O O O Si O Si O Si Si O O O Si Si O O O O O O O Hf O O Hf O Hf O Hf Hf O Hf O Hf Hf O O Hf O O O Hf O O O O O O Hf O O Hf O O Hf O O Hf O Hf O Hf O Hf Hf Hf O Hf O Hf O O O Hf O O O O O O O O O Hf O O Hf O O Li O In In Li O", "tags": "11100011100110011011101000011110000000100010011110101111001111101011100022111121112122111221121122212221122111211111211112212211121212112211111211111111", "positions_angstrom": [[5.477, 9.504, 10.992], [9.494, 0.955, 10.712], [0.673, 6.131, 11.372], [5.177, 0.056, 7.189], [10.236, 8.836, 7.575], [8.065, 0.122, 8.888], [2.836, 1.458, 13.695], [6.093, 1.093, 14.179], [8.276, 1.519, 11.64], [1.141, 4.42, 7.969], [4.697, 5.555, 6.008], [10.043, 3.893, 12.748], [7.304, 9.31, 14.751], [2.021, 5.082, 5.604], [1.091, 3.98, 6.402], [1.637, 6.534, 12.595], [7.499, 0.316, 14.213], [6.965, 6.523, 7.152], [9.118, 10.074, 9.954], [4.815, 5.463, 9.645], [1.196, 6.332, 9.839], [5.476, 10.496, 8.752], [8.05, 6.803, 9.57], [4.266, 1.364, 6.79], [8.49, 2.088, 7.159], [3.159, 6.142, 6.134], [2.283, 10.496, 5.818], [5.568, 0.488, 10.292], [0.309, 4.533, 11.488], [1.822, 0.494, 11.289], [5.458, 5.02, 11.068], [9.384, 10.019, 6.779], [2.674, 8.983, 6.332], [4.204, 9.258, 6.91], [2.622, 1.268, 6.802], [8.585, 3.684, 6.816], [8.774, 4.814, 7.996], [2.877, 6.382, 7.721], [2.759, 0.422, 9.894], [6.706, 0.15, 6.583], [2.934, 7.616, 5.45], [1.292, 8.655, 7.164], [10.025, 7.721, 14.535], [8.154, 0.487, 7.31], [1.854, 2.555, 6.224], [8.383, 9.064, 10.937], [3.296, 4.849, 9.658], [4.89, 7.124, 9.489], [6.431, 4.057, 13.347], [9.471, 7.399, 7.382], [2.02, 0.28, 12.935], [7.084, 4.106, 6.225], [7.262, 7.208, 12.207], [9.41, 6.249, 14.824], [6.788, 1.421, 10.894], [3.183, 9.337, 9.717], [10.009, 3.853, 5.969], [5.543, 4.683, 8.372], [3.866, 7.647, 11.701], [9.809, 6.974, 11.512], [8.348, 7.452, 11.039], [8.485, 1.161, 15.224], [4.368, 8.399, 10.409], [2.164, 1.002, 8.362], [5.186, 4.794, 12.652], [2.068, 5.464, 8.785], [8.819, 2.931, 12.247], [4.109, 1.245, 10.397], [7.798, 6.374, 14.978], [8.352, 6.4, 8.014], [6.032, 5.204, 6.898], [10.206, 9.215, 9.156], [9.191, 3.16, 20.905], [1.685, 10.021, 20.286], [9.609, 1.696, 18.962], [0.637, 0.08, 13.925], [3.816, 6.784, 17.312], [9.801, 3.068, 16.785], [3.127, 8.421, 20.735], [4.982, 6.199, 13.518], [7.405, 4.164, 19.049], [1.847, 6.216, 16.884], [9.769, 8.505, 22.55], [5.77, 3.468, 19.885], [1.715, 1.426, 22.211], [2.896, 1.384, 20.548], [3.812, 8.816, 16.616], [4.761, 5.434, 19.686], [6.549, 7.512, 14.014], [3.944, 3.203, 20.701], [8.502, 1.242, 20.7], [1.094, 9.848, 18.347], [4.568, 1.484, 18.809], [6.626, 4.577, 21.446], [5.733, 10.323, 19.606], [4.648, 0.161, 16.264], [9.582, 6.855, 20.664], [7.028, 7.568, 22.476], [5.753, 6.441, 21.525], [2.238, 7.875, 15.422], [9.696, 9.996, 20.41], [1.32, 3.377, 20.412], [1.796, 8.472, 22.365], [6.562, 1.809, 20.464], [4.786, 8.26, 14.88], [0.442, 6.747, 22.125], [1.539, 6.636, 20.426], [1.939, 1.466, 18.669], [5.589, 6.891, 18.428], [2.042, 4.735, 18.253], [1.708, 4.852, 22.434], [3.445, 1.512, 17.045], [10.188, 0.058, 16.776], [10.003, 5.755, 16.274], [8.522, 1.43, 17.301], [2.255, 5.235, 15.262], [8.535, 5.064, 20.666], [6.941, 6.101, 17.328], [0.668, 3.245, 18.352], [8.235, 0.421, 12.813], [3.193, 7.408, 13.493], [2.839, 4.997, 20.726], [0.327, 3.209, 22.106], [4.214, 2.966, 15.798], [8.198, 8.364, 21.071], [9.711, 1.244, 22.393], [0.596, 9.066, 15.445], [9.78, 4.736, 18.85], [0.656, 8.127, 17.368], [7.195, 10.158, 21.069], [2.665, 3.434, 14.452], [9.732, 5.035, 22.446], [2.211, 10.241, 16.616], [5.212, 8.212, 20.288], [7.198, 6.785, 19.991], [7.265, 3.074, 16.714], [3.757, 6.588, 21.786], [4.123, 10.345, 20.973], [5.553, 8.841, 17.876], [2.937, 8.867, 18.667], [8.407, 4.737, 17.336], [7.224, 0.3, 18.225], [2.805, 9.42, 13.301], [0.503, 10.094, 21.999], [9.551, 5.099, 13.698], [0.626, 3.073, 13.678], [6.431, 9.834, 16.574], [3.793, 4.034, 12.976], [6.14, 2.982, 15.003], [0.1, 1.728, 15.192], [4.4, 0.259, 14.213], [1.754, 2.515, 16.279]]}, "structure_after_r2SCAN": {"cell_angstrom": [10.5, 10.5, 28.0], "elements": "O O Si Si Si O O O Si O O Si O O Si O Si O Si Si O O O O O Si O Si O O O O Si O Si Si O O Si O O O O Si O O O O O O Si O O Si O O O O O O Si O Si O Si Si O O O Si Si O O O O O O O Hf O O Hf O Hf O Hf Hf O Hf O Hf Hf O O Hf O O O Hf O O O O O O Hf O O Hf O O Hf O O Hf O Hf O Hf O Hf Hf Hf O Hf O Hf O O O Hf O O O O O O O O O Hf O O Hf O O Li O In In Li O", "tags": "11100011100110011011101000011110000000100010011110101111001111101011100022111121112122111221121122212221122111211111211112212211121212112211111211111111", "positions_angstrom": [[5.394, 9.456, 10.984], [9.377, 0.873, 10.787], [0.455, 5.948, 11.228], [5.177, 0.056, 7.189], [10.236, 8.836, 7.575], [8.065, 0.122, 8.888], [2.46, 1.09, 13.606], [5.583, 0.763, 13.878], [8.043, 1.402, 11.57], [1.141, 4.42, 7.969], [4.697, 5.555, 6.008], [9.741, 3.77, 12.554], [6.884, 9.065, 14.553], [2.021, 5.082, 5.604], [1.091, 3.98, 6.402], [1.502, 6.121, 12.423], [7.026, 0.065, 13.987], [6.965, 6.523, 7.152], [9.076, 10.016, 9.956], [4.781, 5.351, 9.68], [1.095, 6.288, 9.773], [5.476, 10.496, 8.752], [7.963, 6.74, 9.547], [4.266, 1.364, 6.79], [8.49, 2.088, 7.159], [3.159, 6.142, 6.134], [2.283, 10.496, 5.818], [5.418, 0.439, 10.287], [-0.068, 4.391, 11.237], [1.6, 0.241, 11.171], [5.372, 4.735, 11.053], [9.384, 10.019, 6.779], [2.674, 8.983, 6.332], [4.204, 9.258, 6.91], [2.622, 1.268, 6.802], [8.585, 3.684, 6.816], [8.774, 4.814, 7.996], [2.877, 6.382, 7.721], [2.638, 0.306, 9.857], [6.706, 0.15, 6.583], [2.934, 7.616, 5.45], [1.292, 8.655, 7.164], [9.675, 7.487, 14.357], [8.154, 0.487, 7.31], [1.854, 2.555, 6.224], [8.303, 8.976, 10.871], [3.244, 4.793, 9.659], [4.795, 7.012, 9.71], [6.154, 3.798, 13.4], [9.471, 7.399, 7.382], [1.521, 0.042, 12.814], [7.084, 4.106, 6.225], [7.073, 7.102, 12.111], [9.052, 6.037, 14.686], [6.606, 1.433, 10.785], [3.133, 9.243, 9.648], [10.009, 3.853, 5.969], [5.543, 4.683, 8.372], [3.644, 7.877, 11.882], [9.691, 6.905, 11.48], [8.223, 7.38, 11.015], [7.917, 0.978, 15.015], [4.252, 8.355, 10.497], [2.164, 1.002, 8.362], [4.938, 4.462, 12.595], [2.068, 5.464, 8.785], [8.483, 2.82, 12.192], [3.94, 1.135, 10.426], [7.445, 6.163, 14.842], [8.352, 6.4, 8.014], [6.032, 5.204, 6.898], [10.206, 9.215, 9.156], [8.564, 2.793, 20.665], [1.058, 9.654, 20.047], [9.099, 1.357, 18.741], [0.048, 0.043, 13.64], [3.259, 6.482, 17.184], [9.232, 2.778, 16.549], [2.501, 8.054, 20.495], [4.649, 5.916, 13.34], [6.779, 3.846, 18.818], [1.284, 5.921, 16.667], [9.143, 8.137, 22.31], [5.146, 3.086, 19.642], [1.089, 1.059, 21.972], [2.27, 1.017, 20.309], [3.326, 8.509, 16.489], [4.159, 5.067, 19.469], [6.182, 7.259, 13.86], [3.318, 2.836, 20.461], [7.875, 0.875, 20.461], [0.521, 9.544, 18.061], [3.997, 1.147, 18.599], [5.999, 4.21, 21.206], [5.121, 9.955, 19.394], [4.178, -0.134, 16.098], [8.955, 6.488, 20.424], [6.401, 7.2, 22.236], [5.126, 6.074, 21.285], [1.849, 7.522, 15.291], [9.069, 9.629, 20.17], [0.694, 3.01, 20.172], [1.17, 8.105, 22.125], [5.948, 1.468, 20.297], [4.385, 7.991, 14.748], [-0.185, 6.38, 21.885], [0.912, 6.269, 20.186], [1.375, 1.141, 18.414], [5.029, 6.507, 18.208], [1.466, 4.432, 18.062], [1.081, 4.485, 22.194], [2.903, 1.194, 16.83], [9.705, -0.214, 16.477], [9.624, 5.453, 16.104], [8.026, 1.034, 17.108], [1.906, 4.968, 15.048], [7.908, 4.697, 20.426], [6.315, 5.702, 17.036], [0.102, 2.941, 18.128], [7.853, 0.233, 12.65], [2.857, 7.079, 13.475], [2.212, 4.63, 20.486], [-0.299, 2.842, 21.866], [3.738, 2.659, 15.668], [7.571, 7.997, 20.832], [9.085, 0.877, 22.153], [0.323, 8.898, 15.04], [9.165, 4.384, 18.629], [0.209, 7.847, 17.088], [6.568, 9.79, 20.829], [2.276, 3.166, 14.275], [9.105, 4.668, 22.206], [1.733, 9.95, 16.353], [4.585, 7.845, 20.048], [6.586, 6.428, 19.753], [6.703, 2.66, 16.63], [3.131, 6.221, 21.547], [3.496, 9.978, 20.733], [5.078, 8.482, 17.683], [2.428, 8.647, 18.434], [7.804, 4.371, 17.124], [6.715, -0.029, 18.081], [1.857, 9.032, 13.398], [-0.123, 9.727, 21.759], [9.256, 4.957, 13.511], [0.314, 2.905, 13.44], [5.925, 9.502, 16.38], [3.56, 3.654, 12.857], [5.649, 2.561, 14.885], [-0.468, 1.6, 14.944], [3.985, -0.102, 14.125], [1.239, 2.252, 16.044]]}, "run_times": ["melt and quench of 2 cells with the learned potential PET-MAD, 64 runs (152 atoms): 3,425 to 6,943 s each on 4 vCPUs (AMD EPYC, Intel Xeon).", "r²SCAN relaxation, 128 runs (152 atoms): 103 to 882 s each on 16 vCPUs (AMD EPYC, Intel Xeon).", "HSE06 single point, 4 runs (152 atoms): 341 to 690 s each on 16 vCPUs (AMD EPYC, Intel Xeon)."]}